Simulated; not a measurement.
{"material": "amorphous SiO₂/largely crystalline HfO₂ with an oxide layer of 75% V and 25% Be", "family": "dipole layers between amorphous silica and largely crystalline hafnia", "design": {"dopant": "Be", "codopant": "V", "share": 75}, "added_cations_1e14_per_cm2": {"Be": 1.81, "V": 5.44}, "method": "Learned potentials made this structure. NEP89 quenched the two films, and PET-MAD relaxed them, and then, with every mass set to 25 u, melted the middle of the stack at 5000 K, held it at 3200 K for 4.5 ps, cooled it to 1400 K in 9 ps and then to 100 K, and relaxed it. r²SCAN at 500 eV (PAW, Γ point, dipole correction) then relaxed it for up to 12 steps, towards 0.12 eV/Å. Atoms tagged 0 stayed where the potentials put them, and those tagged 2 moved as one body. The undoped stacks' and crystalline oxides' values were calculated beforehand in the DFT code, with the same PAW files. A threshold shift is the vacuum step of a blank, which is the same stack with a layer of HfO₂, less this stack's.", "check_against_measurements": "This method missed its check: for six elements, differences between mean shifts were 0.32 V off, where 0.25 was allowed and predicting no change gives 0.44. That supports a large change's direction, and not its size. The other quantities are unchecked. No measured shift was compared for Be. No measured shift was compared for V.", "limits": "There is no silicon channel, gate metal or fixed charge, and the layer was put at the interface by hand. The potentials have no explicit long-range electrostatics. PET-MAD's energies favour large dipoles more than r²SCAN's do, so it probably exaggerates differences between layers. The slab's free faces can set its gap. The melt's height is fixed by an assumed volume for each oxide, which the added thickness mostly repeats.", "note": "This is one small glass. Its step scatters from glass to glass by 0.6 to 1.2 V, depending on the layer, so only the mean of many is a prediction. A state's shares are as the DFT code divides it among the atoms, and another division would give other shares.", "zero_of_the_shifts": "The blank only adds HfO₂ to HfO₂, which should shift nothing, yet its vacuum step lies 0.26 ± 0.05 V from that of the stack with no layer, for an unknown cause. So the zero of these shifts is unsure by about that much, and those from the blank were mostly more negative than the measured ones.", "threshold_shift_of_all_cells_V": {"mean": 0.0, "standard_error": 0.072, "cells": 127, "mean_from_the_stack_with_no_layer": 0.265}, "r2SCAN": {"vacuum_step_hafnia_less_silica_eV": -1.625, "slab_gap_eV": 1.941, "highest_filled_state_shares": {"Si": 0.03, "O": 0.94, "Hf": 0.01, "V": 0.01, "Be": 0.02}, "lowest_empty_state_shares": {"Si": 0.01, "O": 0.26, "Hf": 0.01, "V": 0.72, "Be": 0.01}, "threshold_shift_V": -0.308, "largest_force_left_eV_per_angstrom": 0.065, "dopants": {"Be": {"effective_coordination_number": 2.84, "oxygen_bond_angstrom": 1.548, "share_of_its_oxygens_on_Si": 0.33, "share_of_its_oxygens_on_Hf": 0.67}, "V": {"effective_coordination_number": 3.91, "oxygen_bond_angstrom": 1.725, "share_of_its_oxygens_on_Si": 0.25, "share_of_its_oxygens_on_Hf": 0.58}}, "Si_O_Si_bridges": 43, "oxygens_on_one_Si": 10, "O_O_bonds": 0}, "structure_from_the_learned_potentials": {"cell_angstrom": [10.5, 10.5, 29.0], "elements": "Si O O O O Si Si O O O Si O Si O O Si Si O Si Si O O O O O O O Si O O Si O O O O O O O Si O Si Si O O Si O Si O O O O Si O O O O Si O O O Si O O Si O O Si O O Si Si Si O Hf Hf O O O O O O O O Hf O Hf O O O O O Hf O Hf O Hf O O O O O Hf Hf O O Hf Hf O O O O O Hf Hf O O O O Hf Hf O O O O Hf Hf O O O O Hf Hf O O Hf Hf O Hf Hf O O O Hf O V O V O O O Be O O V Be V O O V O V O O O O O O O O", "tags": "0000010110110111001010101011001011000011011001010110110111100001101001002212221211111122212121211221211122121112221111221221121112222221122122111111111111111111111111111", "positions_angstrom": [[2.89, 8.423, 5.595], [7.888, 6.806, 5.943], [8.286, 2.009, 6.921], [9.665, 8.575, 5.447], [4.387, 8.602, 5.019], [0.538, 1.732, 14.602], [6.776, 9.222, 8.476], [4.198, 3.027, 9.802], [0.006, 4.962, 12.235], [8.072, 8.752, 7.612], [0.867, 9.645, 13.239], [0.161, 6.088, 9.943], [1.938, 3.24, 6.662], [7.762, 0.774, 12.378], [6.69, 2.384, 14.802], [9.063, 6.081, 9.666], [1.843, 8.073, 8.136], [3.144, 2.26, 6.182], [8.602, 0.208, 13.692], [1.388, 6.0, 6.136], [7.253, 10.225, 9.64], [4.971, 0.527, 5.43], [1.197, 9.326, 11.697], [1.742, 9.541, 5.237], [8.356, 4.973, 10.613], [8.966, 5.626, 8.131], [8.402, 7.449, 10.204], [9.2, 4.063, 11.617], [0.643, 9.047, 7.595], [0.4, 2.81, 6.358], [0.029, 1.688, 9.978], [2.182, 4.626, 5.899], [6.106, 6.321, 11.43], [8.297, 3.621, 12.853], [7.006, 9.18, 5.184], [5.868, 2.868, 5.874], [1.496, 6.551, 7.668], [10.315, 5.756, 5.839], [2.336, 8.236, 11.262], [5.992, 8.064, 9.351], [8.16, 8.385, 6.018], [7.764, 0.811, 10.742], [9.431, 1.328, 14.574], [10.125, 0.452, 5.967], [8.85, 5.644, 6.508], [1.66, 1.829, 10.198], [0.329, 9.528, 6.057], [2.256, 8.209, 9.653], [4.987, 1.571, 7.933], [9.967, 3.086, 10.588], [5.483, 4.575, 13.802], [9.874, 1.693, 6.939], [9.412, 0.7, 10.607], [1.887, 6.742, 11.801], [2.157, 7.042, 5.159], [7.457, 9.938, 14.537], [6.366, 8.962, 13.786], [2.151, 4.393, 10.685], [9.752, 9.578, 13.369], [5.635, 9.435, 7.349], [4.702, 1.822, 6.341], [6.578, 3.609, 8.235], [3.113, 8.473, 7.212], [1.115, 5.541, 11.105], [1.333, 0.586, 13.788], [1.97, 3.516, 8.247], [2.557, 3.147, 9.73], [10.328, 1.296, 8.424], [8.047, 4.34, 6.044], [5.628, 2.554, 9.112], [7.188, 3.207, 6.766], [5.518, 9.542, 5.736], [3.447, 2.141, 22.153], [10.446, 0.671, 23.546], [1.732, 7.288, 18.671], [6.942, 2.141, 22.158], [5.191, 4.628, 23.923], [5.197, 7.07, 23.974], [7.5, 9.096, 18.124], [5.198, 9.878, 23.919], [10.257, 1.149, 18.276], [6.696, 2.01, 10.261], [8.6, 8.762, 20.376], [3.517, 9.814, 19.74], [1.517, 3.31, 20.348], [0.032, 4.796, 19.761], [10.443, 4.669, 21.966], [10.441, 7.392, 22.161], [10.452, 9.92, 21.962], [5.31, 8.914, 20.285], [1.699, 9.875, 23.917], [5.459, 6.179, 15.078], [3.444, 4.67, 21.967], [3.216, 4.382, 19.751], [10.444, 2.144, 22.16], [6.989, 4.863, 19.873], [1.79, 8.772, 20.29], [3.445, 7.39, 22.163], [8.692, 4.628, 23.921], [8.712, 6.003, 19.951], [6.949, 7.388, 22.154], [1.423, 2.42, 17.976], [8.925, 7.64, 18.733], [0.099, 8.738, 18.491], [1.699, 1.817, 23.969], [3.447, 0.671, 23.544], [8.597, 2.217, 18.74], [8.69, 7.073, 23.981], [2.148, 5.037, 14.78], [3.635, 2.759, 18.389], [8.653, 3.464, 20.328], [3.451, 9.915, 21.962], [6.945, 5.922, 23.55], [8.693, 3.258, 22.448], [6.751, 1.362, 18.455], [4.913, 0.983, 20.231], [5.231, 3.83, 20.201], [3.596, 6.233, 19.156], [6.944, 0.673, 23.548], [8.694, 8.508, 22.446], [4.683, 5.583, 16.938], [1.692, 4.625, 23.922], [8.698, 9.881, 23.914], [8.702, 0.738, 20.126], [8.829, 5.085, 16.908], [1.694, 8.506, 22.445], [10.32, 6.187, 18.07], [1.426, 6.083, 20.232], [10.032, 4.401, 15.472], [5.192, 1.822, 23.976], [5.194, 3.26, 22.448], [5.198, 8.506, 22.447], [1.688, 7.067, 23.975], [6.945, 9.918, 21.965], [10.44, 5.921, 23.551], [7.008, 10.06, 19.851], [7.499, 4.043, 18.073], [1.695, 3.259, 22.446], [3.442, 5.92, 23.553], [8.104, 6.988, 16.964], [8.692, 1.821, 23.975], [6.946, 4.666, 21.966], [0.149, 10.296, 19.791], [9.996, 3.583, 18.046], [0.598, 4.732, 14.215], [5.581, 7.862, 16.682], [1.966, 6.989, 14.882], [6.201, 6.534, 18.996], [4.885, 9.408, 14.097], [6.725, 8.872, 12.166], [3.787, 8.552, 13.5], [1.945, 0.702, 19.336], [3.462, 8.38, 18.275], [6.976, 3.784, 14.129], [7.054, 8.177, 16.964], [6.738, 7.656, 10.894], [3.736, 7.032, 14.38], [1.86, 7.164, 16.51], [4.839, 6.901, 18.0], [0.726, 3.049, 13.648], [4.962, 1.604, 18.664], [1.881, 8.652, 14.104], [7.359, 4.952, 15.429], [1.816, 4.417, 18.221], [4.344, 0.282, 17.928], [1.19, 2.004, 16.059], [6.689, 7.45, 14.3], [3.709, 8.541, 11.96], [0.368, 6.56, 14.237]]}, "structure_after_r2SCAN": {"cell_angstrom": [10.5, 10.5, 29.0], "elements": "Si O O O O Si Si O O O Si O Si O O Si Si O Si Si O O O O O O O Si O O Si O O O O O O O Si O Si Si O O Si O Si O O O O Si O O O O Si O O O Si O O Si O O Si O O Si Si Si O Hf Hf O O O O O O O O Hf O Hf O O O O O Hf O Hf O Hf O O O O O Hf Hf O O Hf Hf O O O O O Hf Hf O O O O Hf Hf O O O O Hf Hf O O O O Hf Hf O O Hf Hf O Hf Hf O O O Hf O V O V O O O Be O O V Be V O O V O V O O O O O O O O", "tags": "0000010110110111001010101011001011000011011001010110110111100001101001002212221211111122212121211221211122121112221111221221121112222221122122111111111111111111111111111", "positions_angstrom": [[2.89, 8.423, 5.595], [7.888, 6.806, 5.943], [8.286, 2.009, 6.921], [9.665, 8.575, 5.447], [4.387, 8.602, 5.019], [0.287, 1.61, 14.551], [6.776, 9.222, 8.476], [4.182, 3.036, 9.794], [-0.072, 4.87, 12.228], [8.072, 8.752, 7.612], [0.655, 9.569, 13.187], [0.138, 6.064, 9.969], [1.938, 3.24, 6.662], [7.578, 0.628, 12.312], [6.248, 2.184, 14.271], [9.049, 6.069, 9.662], [1.843, 8.073, 8.136], [3.144, 2.26, 6.182], [8.405, 0.084, 13.618], [1.388, 6.0, 6.136], [7.273, 10.243, 9.599], [4.971, 0.527, 5.43], [1.099, 9.231, 11.685], [1.742, 9.541, 5.237], [8.311, 4.965, 10.582], [8.966, 5.626, 8.131], [8.372, 7.433, 10.199], [9.131, 4.017, 11.564], [0.643, 9.047, 7.595], [0.4, 2.81, 6.358], [0.012, 1.694, 9.97], [2.182, 4.626, 5.899], [6.039, 6.2, 11.257], [8.167, 3.534, 12.744], [7.006, 9.18, 5.184], [5.868, 2.868, 5.874], [1.496, 6.551, 7.668], [10.315, 5.756, 5.839], [2.256, 8.162, 11.271], [5.973, 8.1, 9.377], [8.16, 8.385, 6.018], [7.726, 0.817, 10.711], [9.189, 1.229, 14.48], [10.125, 0.452, 5.967], [8.85, 5.644, 6.508], [1.641, 1.817, 10.203], [0.329, 9.528, 6.057], [2.242, 8.164, 9.663], [4.987, 1.571, 7.933], [9.933, 3.114, 10.493], [5.251, 4.57, 13.53], [9.874, 1.693, 6.939], [9.382, 0.755, 10.663], [1.808, 6.685, 11.844], [2.157, 7.042, 5.159], [7.342, 9.818, 14.555], [6.266, 8.785, 13.898], [2.12, 4.36, 10.706], [9.547, 9.477, 13.242], [5.635, 9.435, 7.349], [4.702, 1.822, 6.341], [6.578, 3.609, 8.235], [3.113, 8.473, 7.212], [1.057, 5.474, 11.139], [1.116, 0.524, 13.69], [1.97, 3.516, 8.247], [2.539, 3.135, 9.73], [10.328, 1.296, 8.424], [8.047, 4.34, 6.044], [5.61, 2.568, 9.1], [7.188, 3.207, 6.766], [5.518, 9.542, 5.736], [2.846, 1.738, 22.141], [9.846, 0.267, 23.534], [1.172, 6.913, 18.663], [6.342, 1.737, 22.146], [4.591, 4.225, 23.911], [4.597, 6.666, 23.962], [6.949, 8.71, 18.103], [4.598, 9.474, 23.908], [9.681, 0.754, 18.259], [6.668, 2.019, 10.25], [8.007, 8.357, 20.366], [2.93, 9.425, 19.75], [0.917, 2.894, 20.342], [-0.525, 4.406, 19.752], [9.843, 4.265, 21.954], [9.84, 6.989, 22.149], [9.851, 9.516, 21.95], [4.732, 8.522, 20.28], [1.098, 9.472, 23.905], [5.135, 5.944, 15.019], [2.843, 4.266, 21.956], [2.621, 3.988, 19.756], [9.844, 1.74, 22.148], [6.42, 4.435, 19.843], [1.196, 8.366, 20.281], [2.844, 6.986, 22.152], [8.092, 4.225, 23.91], [8.134, 5.587, 19.917], [6.348, 6.985, 22.143], [0.859, 2.017, 18.011], [8.355, 7.243, 18.731], [-0.488, 8.36, 18.475], [1.098, 1.413, 23.958], [2.847, 0.267, 23.533], [8.006, 1.812, 18.719], [8.09, 6.669, 23.969], [1.905, 4.93, 14.834], [3.031, 2.368, 18.423], [8.057, 3.048, 20.312], [2.85, 9.511, 21.951], [6.344, 5.519, 23.538], [8.092, 2.855, 22.436], [6.152, 0.964, 18.45], [4.329, 0.591, 20.246], [4.648, 3.421, 20.185], [2.977, 5.708, 18.851], [6.343, 0.269, 23.537], [8.094, 8.105, 22.434], [4.352, 5.202, 16.763], [1.092, 4.221, 23.91], [8.098, 9.478, 23.902], [8.108, 0.339, 20.109], [8.346, 4.686, 16.892], [1.093, 8.102, 22.434], [9.8, 5.822, 18.085], [0.927, 5.665, 20.222], [9.785, 4.334, 15.534], [4.592, 1.418, 23.964], [4.593, 2.857, 22.436], [4.597, 8.103, 22.435], [1.088, 6.664, 23.964], [6.344, 9.515, 21.953], [9.839, 5.517, 23.54], [6.42, 9.652, 19.837], [6.93, 3.647, 18.04], [1.095, 2.855, 22.434], [2.841, 5.517, 23.541], [7.517, 6.54, 17.002], [8.092, 1.418, 23.963], [6.345, 4.263, 21.955], [-0.451, 9.898, 19.776], [9.407, 3.183, 18.026], [0.369, 4.626, 14.275], [5.012, 7.571, 16.72], [1.672, 6.931, 14.849], [5.59, 6.124, 19.006], [4.785, 9.263, 14.144], [6.673, 8.615, 12.302], [3.778, 8.371, 13.493], [1.352, 0.294, 19.362], [2.92, 7.974, 18.343], [6.675, 3.636, 13.839], [6.524, 7.787, 16.936], [6.703, 7.575, 10.886], [3.476, 6.939, 14.334], [1.449, 6.981, 16.473], [4.315, 6.483, 17.922], [0.49, 2.959, 13.663], [4.37, 1.221, 18.684], [1.478, 8.583, 14.217], [7.01, 4.554, 15.323], [1.184, 3.996, 18.25], [3.74, -0.089, 17.933], [0.822, 1.736, 16.064], [6.488, 7.312, 14.579], [3.615, 8.475, 11.991], [0.122, 6.43, 14.155]]}, "run_times": ["melt and quench of 2 cells with the learned potential PET-MAD, 64 runs (169 atoms): 3,076 to 5,686 s each on 4 vCPUs (AMD EPYC, Intel Xeon).", "r²SCAN relaxation, 127 runs (169 atoms): 107 to 1,197 s each on 16 vCPUs (AMD EPYC, Intel Xeon).", "HSE06 single point, 4 runs (169 atoms): 589 to 665 s each on 16 vCPUs (AMD EPYC)."]}